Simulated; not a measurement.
{"step": "Ru(dmbd)(CO)3* → Ru(CH3C(CH)C(CH2)CH3)(CO)3* + H*", "covered_by": "O*, 12 in the cell, or 7.5 a nm²", "abbreviations": {"dmbd": "2,3-dimethylbutadiene, C6H10"}, "face": "Ru(0001)", "about": "Part of a network of reactions for the thermal atomic layer deposition of Ru on itself. The slab was cut from the crystal at rev-vdW-DF2's lattice (a = 2.711, c = 4.276 Å), and is 6.4 Å thick, with its lowest 50% of atoms held. In rev-vdW-DF2's tests of this slab with Cl, CO and an adatom, a finer k-mesh than the energies' moved an energy of adsorption by up to 0.01 eV (0.5%), a wider cell (where the site was the same) by 0.01 eV (0.6%), and more held layers by 0.07 eV (3.3%), where the percentages are of those energies' mean size.", "method": "Plane-wave PAW DFT in our DFT code. rev-vdW-DF2 made the structures and vibrations, from starts that learned potentials proposed, and r²SCAN+rVV10, optB88-vdW and RPBE are single points on those structures. optB88-vdW is close kin to rev-vdW-DF2, so their agreement shows little. RPBE has no dispersion, so it binds large fragments too weakly, to the slab and to each other. A star marks what is adsorbed. Energies are electronic, with no zero-point energy unless they say so. PET-MAD ran with D3 dispersion. The slab is Ru100, with its lowest 50 atoms held, in a cell of 1.59 nm² by 25 Å, with a dipole correction. Its k-mesh is 2×2 shifted for structures and 3×3 shifted for energies, which are extrapolated from a Gaussian smearing of 0.2 eV. Each energy had a search for lower electronic states. rev-vdW-DF2's also tested for a magnet, and the other methods have spin only where it found one. In a bond or a structure the slab's atoms are marked (s) and the layer's (l), and z is from the slab's highest atom under the layer alone. Atoms count as bonded within 1.22 times the sum of their covalent radii plus 0.1 Å, and hollows of different stacking aren't told apart. Wavenumbers are with the slab held still, so by the reduced mass the stretch of a bond to one of its atoms is too low, by up to about half where that atom is much the lighter. The layer is held still too, so the stretch of a heavy atom's bond to one of its light atoms can be several times too low. The layer's copies are spectators, and whatever the equation names is added to them. Every structure has that same count, which stay whole on the slab but are arranged anew, and its energy is taken against the layer alone, as its own search arranged it, which needn't be the lowest way. What is added can squeeze the spectators into the rest of a small cell, which can cost more than on a wide face at this coverage. Only a metal atom that is added, bare or in a complex, may bond to spectators, and not if one of its ligands is their like. Any other bond to one counts as another species, and so as another step. Whether such a layer would form, or last at a process's temperature, isn't tested here. Each reactant and product is at its lowest found, in a cell of its own with the whole layer. But Ru(dmbd)(CO)3* was sought by landing the free molecule, so a lower form may lie behind a barrier. A path may pass through such a form, and the values still count from the given one.", "the_layer_alone_in_rev-vdW-DF2": {"copies_by_their_bonds": {"O to 3 Ru": 12}}, "search": "The learned potential PET-MAD began 18 scans and 40 guesses with the bonds half made, tried tops in 112 further arrangements of the spectators, and refined the lowest. DFT tried 3 of its lowest paths, and a lower one may exist. Moves between sites, of the spectators too, are taken to be faster than the step.", "known_errors": ["Against 15 barriers of small molecules on Ru, Rh, Ir and NiAl, derived from measurements (three are those of functionals that match molecular beams, one of them RPBE), the mean absolute error was 0.41 eV (46% of the mean size) in rev-vdW-DF2, 0.50 (55%) in r²SCAN+rVV10, 0.35 (39%) in optB88-vdW and 0.16 (18%) in RPBE. On average rev-vdW-DF2 put the 7 from the gas 0.56 eV (77%) too low, the 5 splittings on the surface 0.29 eV (31%) too low and the 3 recombinations 0.28 eV (22%) too high. In rev-vdW-DF2, 29 differences between them of over 0.2 eV (0.87 on average) were 58% off, and 86% had the right sign. So rev-vdW-DF2 missed our pass mark (0.2 eV and 25%, with differences under 50% off and 85% right in sign). RPBE met it. Trends between faces are barely tested. No measured case had a halogen, a precursor or a large ligand, or was on Mo or a silicide.", "In all 26 whole reactions that were checked against tabulated enthalpies (of metal halides, carbonyls and RuO₄), all four methods put the way from the gaseous precursor to the film too far uphill, by a mean 1.6 to 1.9 eV a molecule (47% to 57% of the mean size). Their spread doesn't show this error, and how it's shared among the steps is unknown.", "That check is of clean faces. Among spectators only two values were checked, water's binding among O on Ru and CO's barrier to burning among O on Rh (with 0.44 of a layer, against the measured 0.5), and the mean absolute error was 0.18 eV (20% of the mean size) in rev-vdW-DF2, 0.33 (37%) in r²SCAN+rVV10, 0.18 (21%) in optB88-vdW and 0.27 (30%) in RPBE. These are too few for a pass.", "A lower arrangement may exist. A fragment that is no step's reactant has seldom had such a start.", "Of 161 random states and tops on covered faces, a search twice as long from another seed found one lower by over 0.1 eV for 29 (18%), by 1.12 eV at most, and only a higher one for 25. It found one for 1 of the 2 that had none.", "In 14 random cases with no spin in the narrower cells, VASP's r²SCAN+rVV10 gave the saddles' heights over their two ends within 0.008 eV of this program's on average (1.0% of their mean size), and 0.04 eV at worst."], "outcome": "The top is a saddle that was converged on DFT's forces, with a negative curvature along its mode. DFT relaxations from its two sides gave the structures before and after it. Those could stop at 0.05 eV/Å, so either may be a shelf and no true minimum.", "top_above_the_reactants_eV": {"covered": {"rev-vdW-DF2": 1.01, "r²SCAN+rVV10": 1.07, "optB88-vdW": 1.06, "RPBE": 0.92, "range": "0.15 eV, 15% of their mean size (0.06 eV without RPBE)"}}, "top_above_the_free_molecule_eV": {"covered": {"rev-vdW-DF2": -1.44, "r²SCAN+rVV10": -1.9, "optB88-vdW": -1.27, "RPBE": 1.62, "range": "3.52 eV, 226% of their mean size (0.63 eV without RPBE)", "signs": "differ, but only by RPBE's"}, "clean": {"rev-vdW-DF2": -3.49, "r²SCAN+rVV10": -4.22, "optB88-vdW": -3.22, "RPBE": -0.35}}, "rise_of_the_top_from_the_clean_face_eV": {"rev-vdW-DF2": 2.05, "r²SCAN+rVV10": 2.31, "optB88-vdW": 1.96, "RPBE": 1.97, "range": "0.35 eV, 17% of their mean size (0.35 eV without RPBE)", "signs": "agree"}, "entrance": "PET-MAD pressed the molecule through the layer onto the slab and lifted it off in several ways, and DFT relaxed only the highest point of the lowest one or two, with the height of its centre held and springs that keep its bonds from stretching far, which can raise it. A point whose layer then moved by over 0.8 Å is passed over, so the easiest way in may be lower. It lay 2.3 Å from the slab, and at -0.60 eV against the free molecule in rev-vdW-DF2. So no clear barrier over the gas was seen, but the potential may hide one further in.", "rates": {"about": "By transition-state theory, at kT/h over the highest in free energy of the top and the two sides, with no tunnelling, diffusion or count of equivalent paths. Where two fragments meet, a constant is per site, and is to be multiplied by both coverages. The adsorbate's atoms vibrate harmonically on a rigid slab, with imaginary modes and those under 50 cm⁻¹ raised to that, which understates the entropy of what is loosely bound. They leave out the layer's own vibrations and the entropy of its arrangements. The products apart have no energy here, so no rise to them is counted.", "°C": [200, 300, 400], "forward": {"rev-vdW-DF2_zero_point_change_to_the_top_eV": -0.17, "rev-vdW-DF2_prefactor_over_the_top_at_300_°C_per_s": "3.5e+13", "log10_rate_constant_per_s": {"rev-vdW-DF2": [4.4, 6.1, 7.3], "r²SCAN+rVV10": [3.8, 5.6, 6.8], "optB88-vdW": [4.0, 5.7, 7.0], "RPBE": [5.4, 6.9, 8.0], "range": [1.6, 1.3, 1.2], "range_without_RPBE": [0.6, 0.5, 0.5]}}, "from_the_gas": {"about": "Of an ideal gas that is trapped at every collision, and then either leaves or takes this step, on 15 sites a nm². It assumes a free way to where the path begins, which may be a ready hole in the layer, so the real chance may be orders of magnitude lower.", "collisions_per_site_and_s_at_10_Pa": [4900.0, 4500.0, 4100.0], "log10_chance_per_collision_if_the_way_in_is_free": {"rev-vdW-DF2": [0.0, 0.0, 0.0], "r²SCAN+rVV10": [0.0, 0.0, 0.0], "optB88-vdW": [0.0, 0.0, 0.0], "RPBE": [-23.6, -20.8, -18.7], "range": [23.6, 20.8, 18.7], "range_without_RPBE": [0.0, 0.0, 0.0]}}}, "in_rev-vdW-DF2": {"apart": {"Ru(dmbd)(CO)3*": "Ru to 3 Ru; C to 1 Ru (×2); C to 3 Ru; C to 2 Ru; O to 1 Ru"}, "along_the_path": {"before": {"eV_against_the_top_on_the_structures_mesh": -0.85, "parting_C11–H12_Å": 1.1, "bonded": "Ru to 3 Ru; C to 1 Ru (×3); C to 3 Ru"}, "top": {"eV_against_the_top_on_the_structures_mesh": 0.0, "parting_C11–H12_Å": 1.66, "bonded": "Ru to 3 Ru; C to 1 Ru (×3); H to 1 Ru; C to 3 Ru"}, "after": {"eV_against_the_top_on_the_structures_mesh": -0.2, "parting_C11–H12_Å": 2.29, "bonded": "Ru to 3 Ru; C to 1 Ru (×3); H to 3 Ru; C to 3 Ru"}}, "at_the_top": {"bonds_to_the_slab_Å": {"Ru1–Ru(s)": [2.63, 2.68, 2.84], "C11–Ru(s)": [2.09], "H12–Ru(s)": [1.7], "C18–Ru(s)": [2.06, 2.07, 2.08], "C20–Ru(s)": [2.15], "C22–Ru(s)": [2.1]}, "own_bonds_Å": {"Ru1–C2": 2.35, "Ru1–C5": 2.31, "C2–C5": 1.39, "C5–C6": 1.5, "Ru1–C10": 2.23, "C5–C10": 1.49, "Ru1–C11": 2.39, "C10–C11": 1.42, "C10–C14": 1.5, "Ru1–O19": 2.28, "C18–O19": 1.24, "Ru1–C20": 1.96, "C20–O21": 1.19, "Ru1–C22": 2.1, "C22–O23": 1.17}, "bader_charge_e": -0.52, "bader_charges_e": {"Ru1": 0.68, "C2": -0.11, "C5": -0.05, "C6": 0.04, "C10": -0.07, "C11": -0.25, "C14": 0.04, "C18": 0.49, "O19": -1.07, "C20": 0.73, "O21": -1.09, "C22": 0.79, "O23": -1.06}, "work_function_eV": {"the_layer_alone": 6.06, "with_it": 5.21}, "wavenumbers_cm-1": "841i 59 78 90 116 128 134 157 161 178 184 191 204 212 226 240 250 273 289 331 343 361 389 407 414 427 433 444 448 463 480 501 530 558 606 722 762 893 901 915 955 979 998 1009 1088 1231 1287 1342 1346 1361 1376 1415 1420 1428 1433 1478 1496 1643 1755 1845 2933 2941 3014 3029 3029 3055 3059 3086 3152", "to_the_nearest_spectators_Å": ["H17–O(l) 2.13", "H17–O(l) 2.51", "H13–O(l) 2.53"], "structure_Å": "Ru1 0.00 0.00 2.14; C2 -0.12 0.04 4.49; H3 -0.41 -0.85 5.05; H4 -0.84 0.86 4.48; C5 1.21 0.20 4.10; C6 2.27 -0.75 4.59; H7 3.08 -0.93 3.87; H8 1.85 -1.71 4.89; H9 2.73 -0.28 5.47; C10 1.49 1.31 3.15; C11 2.22 0.87 2.01; H12 3.31 1.91 1.30; H13 2.82 -0.02 2.21; C14 1.13 2.71 3.51; H15 2.04 3.18 3.92; H16 0.35 2.76 4.28; H17 0.82 3.32 2.66; C18 -1.51 2.02 1.27; O19 -1.40 1.77 2.48; C20 0.94 -1.71 1.97; O21 1.30 -2.66 2.58; C22 -1.77 -1.13 2.12; O23 -2.48 -1.56 2.95; Ru(s) -1.58 -1.05 0.03; Ru(s) 1.09 -1.05 -0.07; Ru(s) -0.22 1.26 -0.15; Ru(s) 2.44 1.31 -0.02; Ru(s) -2.95 1.32 -0.06; Ru(s) -1.57 3.62 -0.02; O(l) -0.21 4.46 1.18; O(l) 2.54 4.39 1.18; O(l) 5.13 -0.26 1.20"}}, "notes": ["The two faces' tops are bound in unlike ways, so their difference includes a change of path.", "In RPBE the reactant lies above the free molecule at this structure, so barriers and rates from that state mean little there."], "doubts": ["Some of these results are doubtful; see the notes after them."], "notes_on_the_results": {"doubts": ["Ru(dmbd)(CO)3* has a ligand that touches its Ru only by another atom than the usual C, which is 2.63 Å away.", "In rev-vdW-DF2 2 of 7 starts of Ru(dmbd)(CO)3* didn't stay as they were. The lowest of those became Ru(dmbd)(CO)2* + CO*, 0.21 eV below the given state, which may be short-lived.", "Ru(dmbd)(CO)3* on the clean face has a ligand that touches its Ru only by another atom than the usual C, which is 2.70 Å away.", "In rev-vdW-DF2 1 of 4 starts of Ru(dmbd)(CO)3* on the clean face didn't stay as they were. The lowest of those became Ru(dmbd)(CO)2* + CO*, 0.15 eV above the given state, which may be short-lived."]}, "run_times": ["a search for a fragment's layers with the learned potential PET-MAD (137 atoms): 3,325 s on 16 vCPUs (AMD EPYC).", "anneals by molecular dynamics, and relaxations with a learned potential, and not DFT (112 atoms): 113 s on one shared H100.", "relaxations with a learned potential, and not DFT (112 atoms): 1 s on one shared H100.", "rev-vdW-DF2 relaxation of a slab in our DFT code, 4 runs (112 atoms): 83 to 99 s each on 16 vCPUs (AMD EPYC).", "rev-vdW-DF2 single point on a slab in our DFT code, with a search for lower electronic states, 4 runs (112 to 135 atoms): 46 to 1,540 s each on 16 vCPUs (AMD EPYC, Intel Xeon).", "a search for a fragment's poses with the learned potential PET-MAD (123 atoms): 978 s on 16 vCPUs (AMD EPYC).", "a search for a step's saddles with the learned potential PET-MAD, 2 runs (123 to 135 atoms): 1,520 to 2,546 s each on 16 vCPUs (AMD EPYC).", "a search for a fragment's poses among spectators with the learned potential PET-MAD (135 atoms): 970 s on 16 vCPUs (AMD EPYC).", "rev-vdW-DF2 search for a saddle and its ends in our DFT code, with the learned potential PET-MAD choosing the steps (135 atoms): 2,504 s on 16 vCPUs (AMD EPYC).", "r²SCAN+rVV10 single point on a slab in our DFT code, with a search for lower electronic states, 2 runs (112 to 135 atoms): 363 to 657 s each on 16 vCPUs (AMD EPYC).", "optB88-vdW single point on a slab in our DFT code, with a search for lower electronic states, 2 runs (112 to 135 atoms): 110 to 204 s each on 16 vCPUs (AMD EPYC).", "RPBE single point on a slab in our DFT code, with a search for lower electronic states, 2 runs (112 to 135 atoms): 75 to 154 s each on 16 vCPUs (AMD EPYC).", "rev-vdW-DF2 force constants of an adsorbate by finite differences in our DFT code, 4 runs (135 atoms): 1,961 to 2,136 s each on 16 vCPUs (AMD EPYC)."]}